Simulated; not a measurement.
{"formula": "Rh7Pt3", "space_group": "C2/m", "property": "orbital make-up of the electronic states", "method": {"name": "r²SCAN, with Löwdin's projections of the states", "program": "our DFT code", "known_error": "In our tests on 61 crystals, our DFT code and VASP agreed within 0.05 eV on a centre and 1 point on a share nine times in ten, but another choice of orbitals often changes a share by 10 to 60% of itself, and typically moves a centre by 0.1 eV, or by 0.3 for an early metal's d and 0.7 for a metal's p."}, "notes": ["Our DFT code projects the states on free atoms' orbitals, made orthogonal by Löwdin's method, and our own script averages over energy, so counts and shares are approximate.", "A shell's centre is the mean energy of the middle 80% of its filled states, over all its element's atoms, and its marks are the means around their 10% and 90% points. Its count includes its share of the bonds, so a formally empty shell has one too.", "Energies are from the Fermi level, and states are counted down to −12 eV. A shell may have gaps between its marks, so its centre is a mean and needn't be a level. Weight in a distant band can pull a mark far out, and the centre too.", "Densities of states are of both spins, and are converged to about 5%, except beside narrow peaks and in dips. Those at the Fermi level are averaged over about 0.1 eV, so beside a steep edge they take in its tail.", "The rest of the states lies in shells that aren't named, such as most elements' outer s, or in no orbital, as between the atoms. Most metals' empty p shells aren't projected on, so their neighbours' counts and shares take in part of that weight.", "These states are calculated without spin–orbit coupling, which would split Pt 5d."], "values": {"filled_shells": {"Rh 4d": {"electrons_per_atom": 8.2, "centre_eV": -2.99, "lower_mark_eV": -5.8, "upper_mark_eV": -0.6}, "Pt 5d": {"electrons_per_atom": 8.8, "centre_eV": -4.03, "lower_mark_eV": -6.1, "upper_mark_eV": -1.1}}, "states_at_the_fermi_level_per_eV_per_atom": 1.5, "mean_states_per_eV_per_atom_in_ranges_from_the_fermi_level": {"−1.5 to 0 eV": 1.24, "−0.3 to 0 eV": 1.31, "0 to 0.3 eV": 1.76, "0 to 1.5 eV": 0.93}, "shares_at_the_fermi_level_percent": {"Rh 4d": 74, "Pt 5d": 22, "the rest": 4}, "states_at_the_fermi_level_per_eV_per_atom_of_its_element": {"Rh 4d": 1.6, "Pt 5d": 1.11}}, "structure": {"cell": {"a": 13.858, "b": 3.84, "c": 5.434, "beta": 101.31}, "sites": [["Rh", "2a", 0, 0, 0], ["Rh", "4i", 0.2004, 0, 0.5986], ["Rh", "4i", 0.3997, 0, 0.6988], ["Rh", "4i", 0.4014, 0, 0.2008], ["Pt", "2c", 0, 0, 0.5], ["Pt", "4i", 0.1985, 0, 0.101]], "relaxed_in": "r²SCAN", "starting_structure": "a calculated one from the Alexandria database"}, "ground_state": {"method": "r²SCAN", "program": "our DFT code", "energy_above_hull_meV_per_atom": 3, "magnetic_order": "none"}, "notes_on_the_results": {"notes": ["Within 1.5 eV of the Fermi level the density of states, per eV and atom and averaged over about 0.1 eV, is highest (1.91) at +0.30 eV. Within 1.5 eV of the Fermi level it is lowest (0.24) at the upper end of that range."]}, "run_times": {"this_property": ["Our DFT code, r²SCAN single point with density of states (10 atoms, 700 k-points, 4,212-point k-mesh for the density of states): 89 s on 16 vCPUs (AMD EPYC)."]}}